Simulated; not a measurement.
{"formula": "Na3Ca2OsO6", "space_group": "C2/m", "property": "Bader charges", "method": {"name": "r²SCAN, with Bader's analysis of the density", "program": "our DFT code", "known_error": "In our tests on over 100 crystals, our DFT code's and VASP's mean charges of an element differed by 0.01 e in the median, and by about 0.3 e at most, in perchlorates, where our DFT code's match a calculation with all the electrons."}, "notes": ["A Bader charge is not an oxidation state: in a salt it's usually smaller, and in an alloy it also counts how the atoms share the space.", "Our own script averages the atoms' charges, and gives any maximum of the density on a bond between two like atoms of a non-metal or metalloid to those atoms.", "The values leave out spin–orbit coupling.", "The remaining notes are on the crystal's structure and ground state.", "With spin–orbit coupling a gap in r²SCAN is usually too narrow, so it needn't be nearer the real one than the gap without.", "The magnetic orders were compared without spin–orbit coupling, which is strong on Os, and can change which is lowest.", "r²SCAN can choose the wrong magnetic order, or give one to a crystal that really has none."], "caution": "The crystal's structure or ground state is in some doubt; see the notes after the results.", "structure": {"cell": {"a": 5.676, "b": 9.835, "c": 5.746, "beta": 109.42}, "sites": [["Na", "2a", 0, 0, 0], ["Na", "4g", 0, 0.3402, 0], ["Ca", "4h", 0, 0.1671, 0.5], ["Os", "2d", 0, 0.5, 0.5], ["O", "4i", 0.2779, 0, 0.7066], ["O", "8j", 0.2159, 0.3548, 0.7135]], "relaxed_in": "r²SCAN", "starting_structure": "a calculated one from the Alexandria database"}, "values": {"mean_charges_e": {"Na": 0.87, "Ca": 1.54, "Os": 2.22, "O": -1.32}, "mean_basin_volumes_Å3": {"Na": 8.3, "Ca": 11.4, "Os": 11.3, "O": 15.4}}, "ground_state": {"method": "r²SCAN", "program": "our DFT code", "energy_above_hull_meV_per_atom": 0, "magnetic_order": "antiferromagnetic"}, "notes_on_the_results": {"notes": ["The remaining notes are on the crystal's structure and ground state.", "Without a U, the gap in r²SCAN of a compound with moments on an open d shell can be several times too narrow."]}, "run_times": {"this_property": ["Our DFT code, r²SCAN single point with Bader charges (24 atoms, 147 k-points, spin-polarised): 55 s on 16 vCPUs (Intel Xeon)."]}}